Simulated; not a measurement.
{"series": "Binding of L, with a charge of −3, to give In(III) with 1 × L, at a net charge of 0", "what_changes": "the ligand L", "about": "These values are gathered from the members' own records, and the series may have further members that aren't given here. A pair of members is compared in the methods that have both. The methods disagree on it if two put it in opposite orders, each by more than any stated margin, and it's otherwise too close to tell if one is within that margin. Signs are counted likewise. A percentage is null where the mean size is within the margin. Agreement between methods doesn't show that they're right.", "quantities": [{"quantity": "log₁₀ K of binding, with 12 outer waters", "methods_and_checks": ["Single points in def2-TZVPD and SMD water, with any CCSD(T) in a local approximation (DLPNO) and near its basis limit, on B3LYP-D4's structures and vibrations of the lowest forms that a learned potential proposed, at 25 °C. Any CCSD(T) has ωB97M-V's outer waters. All methods share their arrangements, which scatter by about 6 kJ/mol a solute, so small differences between members may be chance. Against 553 binding constants that were measured, or follow from measured constants, ωB97M-V's values with 12 outer waters were 2.5 powers of ten off on average (50% of their mean size), with a mean error of +1.8. The other methods' average misses were: PBE0-D3(BJ) 3.3, r²SCAN-D4 2.9, CCSD(T) 2.5 (on 131). Between like-charged cases that differ only in the ion or the ligand, the 2741 changes were off by 67% of their measured mean size, and 92% of the 1754 of a power of ten or more had the right sign. Within one oxidation state, the 2708 changes were off by 67% of their measured mean size, and 92% of the 1736 of a power of ten or more had the right sign. The check of ωB97M-V, whose marks were 2 powers of ten, 50% and 85%, was missed."], "members": [{"member": "citrate, as C₆H₅O₇³⁻", "note": "[In(H₂O)₆]³⁺ + C₆H₅O₇³⁻ ⇌ [In(C₆H₅O₇)(H₂O)₄] + 2 H₂O.", "ωB97M-V": 13.1, "PBE0-D3(BJ)": 13.8, "r²SCAN-D4": 15.3}, {"member": "nitrilotriacetate, as C₆H₆NO₆³⁻", "note": "[In(H₂O)₆]³⁺ + C₆H₆NO₆³⁻ ⇌ [In(C₆H₆NO₆)(H₂O)₃] + 3 H₂O.", "ωB97M-V": 24.0, "PBE0-D3(BJ)": 23.0, "r²SCAN-D4": 23.7}], "agreement": {"margin": 0.5, "all methods": {"on_each_member's_sign": {"agree": 2, "disagree": 0}, "on_each_pair's_order": {"agree": 1, "disagree": 0}}, "PBE0-D3(BJ) against ωB97M-V": {"on_each_member's_sign": {"agree": 2, "disagree": 0}, "on_each_pair's_order": {"agree": 1, "disagree": 0}, "mean_difference": -0.15, "mean_absolute_difference_as_percent_of_the_mean_size": 4.6, "mean_absolute_difference_in_changes_between_members_as_percent_of_their_mean_size": 15.6}, "r²SCAN-D4 against ωB97M-V": {"on_each_member's_sign": {"agree": 2, "disagree": 0}, "on_each_pair's_order": {"agree": 1, "disagree": 0}, "mean_difference": 0.95, "mean_absolute_difference_as_percent_of_the_mean_size": 6.7, "mean_absolute_difference_in_changes_between_members_as_percent_of_their_mean_size": 22.9}}}, {"quantity": "log₁₀ K of binding, with no outer waters", "methods_and_checks": ["Single points in def2-TZVPD and SMD water, with any CCSD(T) in a local approximation (DLPNO) and near its basis limit, on B3LYP-D4's structures and vibrations of the lowest forms that a learned potential proposed, at 25 °C. Each species' form was chosen by ωB97M-V, allowing for outer waters, and so needn't be its lowest without them, or in another method. Against 553 binding constants that were measured, or follow from measured constants, ωB97M-V's values with no outer waters were 9.3 powers of ten off on average (185% of their mean size), with a mean error of +9.3. The other methods' average misses were: PBE0-D3(BJ) 10.0, r²SCAN-D4 10.1, LC-ωPBE-D3(BJ) 10.4, CCSD(T) 9.1 (on 188). Between like-charged cases that differ only in the ion or the ligand, the 2741 changes were off by 121% of their measured mean size, and 93% of the 1754 of a power of ten or more had the right sign. Within one oxidation state, the 2708 changes were off by 120% of their measured mean size, and 93% of the 1736 of a power of ten or more had the right sign. The check of ωB97M-V, whose marks were 2 powers of ten, 50% and 85%, was missed."], "members": [{"member": "citrate, as C₆H₅O₇³⁻", "note": "[In(H₂O)₆]³⁺ + C₆H₅O₇³⁻ ⇌ [In(C₆H₅O₇)(H₂O)₃] + 3 H₂O.", "ωB97M-V": 30.0, "PBE0-D3(BJ)": 31.3, "r²SCAN-D4": 30.9, "LC-ωPBE-D3(BJ)": 31.5}, {"member": "nitrilotriacetate, as C₆H₆NO₆³⁻", "note": "[In(H₂O)₆]³⁺ + C₆H₆NO₆³⁻ ⇌ [In(C₆H₆NO₆)(H₂O)₃] + 3 H₂O.", "ωB97M-V": 43.6, "PBE0-D3(BJ)": 43.6, "r²SCAN-D4": 43.8, "LC-ωPBE-D3(BJ)": 44.5}], "agreement": {"margin": 0.5, "all methods": {"on_each_member's_sign": {"agree": 2, "disagree": 0}, "on_each_pair's_order": {"agree": 1, "disagree": 0}}, "PBE0-D3(BJ) against ωB97M-V": {"on_each_member's_sign": {"agree": 2, "disagree": 0}, "on_each_pair's_order": {"agree": 1, "disagree": 0}, "mean_difference": 0.65, "mean_absolute_difference_as_percent_of_the_mean_size": 1.8, "mean_absolute_difference_in_changes_between_members_as_percent_of_their_mean_size": 9.6}, "r²SCAN-D4 against ωB97M-V": {"on_each_member's_sign": {"agree": 2, "disagree": 0}, "on_each_pair's_order": {"agree": 1, "disagree": 0}, "mean_difference": 0.55, "mean_absolute_difference_as_percent_of_the_mean_size": 1.5, "mean_absolute_difference_in_changes_between_members_as_percent_of_their_mean_size": 5.1}, "LC-ωPBE-D3(BJ) against ωB97M-V": {"on_each_member's_sign": {"agree": 2, "disagree": 0}, "on_each_pair's_order": {"agree": 1, "disagree": 0}, "mean_difference": 1.2, "mean_absolute_difference_as_percent_of_the_mean_size": 3.3, "mean_absolute_difference_in_changes_between_members_as_percent_of_their_mean_size": 4.4}}}, {"quantity": "the product's shortest bond from the centre to that ligand, in Å", "methods_and_checks": ["B3LYP-D4 in C-PCM water, with no outer waters. Each species' form was chosen by ωB97M-V, allowing for outer waters, and so needn't be its lowest without them, or in another method."], "members": [{"member": "citrate, as C₆H₅O₇³⁻", "note": "In [In(C₆H₅O₇)(H₂O)₃].", "B3LYP-D4": 2.106}, {"member": "nitrilotriacetate, as C₆H₆NO₆³⁻", "note": "In [In(C₆H₆NO₆)(H₂O)₃].", "B3LYP-D4": 2.187}]}]}